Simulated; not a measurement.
{"formula": "C11H9AgCl4N2O2", "space_group": "P2_1", "property": "relaxed structure and formation energy", "method": {"name": "r²SCAN+rVV10", "program": "dft", "known_error": "On molecular and organic crystals with hydrogen in our tests, none with a Hubbard U, it put 14 formation energies 0.1 eV per atom below their measured enthalpies, and made volumes 5% too small, on average. Its competing phases and elements may have used any of our builds. Put on one zero, their energies agreed within 0.13 meV per atom in nine of ten, but about one magnetic run in fifty ended in another state."}, "notes": ["The hull is built from a list of measured and predicted phases of these elements, in the same method. Most of those were relaxed by a learned potential and then loosely by DFT, which in a few left the potential's cell as it was.", "In our tests the cohesive energies of 22 transition metals missed by 0.4 eV per atom on average, and a compound carries its elements' errors in proportion.", "The formation energy leaves out zero-point energy, which matters with so much hydrogen.", "The cohesive energy is relative to free atoms, and not to free molecules.", "An organic compound can lie far above the hull and still keep, since its bonds change only over high barriers.", "The groups are judged by their atoms' distances, and leave out bonds to metals.", "A label such as C1 counts that element's sites, in the structure's order.", "The formation energy is relative to fcc Ag, graphite, O₂ molecules, N₂ molecules, H₂ molecules and Cl₂ molecules.", "Our list of phases has no other structure of this formula, so none was compared.", "r²SCAN+rVV10 puts Cu's and Ag's filled d levels too high, so such a compound's gap is typically 0.6 to 1.1 eV too narrow, and can close."], "values": {"formation_energy_eV_per_atom": -0.193, "energy_above_hull_meV_per_atom": 335, "cohesive_energy_eV_per_atom": 4.66, "band_gap_eV": 2.52, "gap_is_direct": true, "least_direct_gap_eV": 2.52, "density_g_per_cm3": 2.23, "volume_Å3_per_atom": 11.56, "magnetic_order": "none", "covalent_groups_of_non_metals_per_formula_unit": {"C9H6Cl4N2": 1, "C2H3O2": 1}, "dimensions_of_bonding": 0, "is_polar": true, "nearest_neighbours_Å": {"C–H": 1.09, "C–O": 1.24, "C–N": 1.35, "C–C": 1.39, "C–Cl": 1.71, "Ag–C": 2.06}, "neighbours": {"Ag": "1 C at 2.06 Å and 3 O (1 at 2.16, 1 at 2.71 and 1 at 2.74 Å) [AgCO₃, with angles of 52 to 172°; 1 more C at 2.79 Å]", "C1 and C6": "1 N at 1.38 to 1.39 Å and 2 C at 1.39 to 1.40 Å", "C2, C4, C5 and C7": "2 C at 1.39 to 1.41 Å (118 to 121° apart) and 1 Cl at 1.71 to 1.72 Å", "C3": "2 N at 1.35 and 1.36 Å (107° apart) and 1 Ag at 2.06 Å", "C8 and C11": "3 H at 1.09 Å and 1 N at 1.46 Å", "C9": "2 O at 1.24 and 1.28 Å (123° apart) and 1 C at 1.51 Å", "C10": "3 H at 1.09 Å and 1 C at 1.51 Å", "O1": "1 C at 1.28 Å and 2 Ag at 2.16 and 2.71 Å", "O2": "1 C at 1.24 Å and 1 Ag at 2.74 Å (C–O–Ag 79°)", "N1 and N2": "3 C at 1.35 to 1.46 Å", "H1, H2, H3, H4, H5, H6, H7, H8 and H9": "1 C at 1.09 Å", "Cl1, Cl2, Cl3 and Cl4": "1 C at 1.71 to 1.72 Å"}, "shortest_distances_of_other_pairs_Å": {"Ag–N": 3.06}, "lowest_mixture_of_other_formulas": [{"formula": "C", "share_of_atoms": 0.351}, {"formula": "NH4Cl", "space_group": "P-43m", "share_of_atoms": 0.276, "formation_energy_eV_per_atom": -0.706, "structure_is_from": "the Materials Project"}, {"formula": "NH4AgCl3", "space_group": "P-4m2", "share_of_atoms": 0.207, "formation_energy_eV_per_atom": -0.689, "structure_is_from": "Alexandria"}, {"formula": "CO2", "space_group": "Pa-3", "share_of_atoms": 0.086, "formation_energy_eV_per_atom": -1.384, "structure_is_from": "the Materials Project"}, {"formula": "(H3O)Cl", "space_group": "R3m", "share_of_atoms": 0.058, "formation_energy_eV_per_atom": -0.969, "structure_is_from": "the Materials Project"}, {"formula": "AgCl", "space_group": "Fm-3m", "share_of_atoms": 0.023, "formation_energy_eV_per_atom": -0.673, "structure_is_from": "the Materials Project"}], "energy_above_that_mixture_meV_per_atom": 335}, "structure": {"cell": {"a": 8.328, "b": 5.549, "c": 14.834, "beta": 102}, "sites": [["Ag", "2a", 0.0819, -0.0022, 0.1148], ["C", "2a", 0.0363, 0.1083, 0.7386], ["C", "2a", 0.0615, 0.4513, 0.6457], ["C", "2a", 0.066, 0.2885, 0.1991], ["C", "2a", 0.1075, 0.9392, 0.393], ["C", "2a", 0.1352, 0.2861, 0.7122], ["C", "2a", 0.1323, 0.5941, 0.3001], ["C", "2a", 0.2061, 0.7593, 0.367], ["C", "2a", 0.2308, 0.8506, 0.8545], ["C", "2a", 0.259, 0.6112, 0.0656], ["C", "2a", 0.313, 0.3829, 0.0244], ["C", "2a", 0.3582, 0.3063, 0.276], ["O", "2a", 0.1054, 0.6627, 0.0449], ["O", "2a", 0.3629, 0.7392, 0.1165], ["N", "2a", 0.0713, 0.9177, 0.7995], ["N", "2a", 0.1899, 0.3955, 0.2599], ["H", "2a", 0.2125, 0.6816, 0.8878], ["H", "2a", 0.2093, 0.2937, 0.9798], ["H", "2a", 0.2761, -0.0133, 0.9064], ["H", "2a", 0.3188, 0.8251, 0.8105], ["H", "2a", 0.3558, 0.1408, 0.2361], ["H", "2a", 0.3674, 0.2581, 0.0794], ["H", "2a", 0.4081, 0.4231, 0.9856], ["H", "2a", 0.4031, 0.2671, 0.3487], ["H", "2a", 0.4366, 0.4396, 0.2527], ["Cl", "2a", 0.18, 0.6704, 0.6101], ["Cl", "2a", 0.1927, 0.1506, 0.4736], ["Cl", "2a", 0.3394, 0.3022, 0.7619], ["Cl", "2a", 0.41, 0.7404, 0.4187]], "relaxed_in": "r²SCAN+rVV10", "before_relaxation": {"source": "a measured one from the Crystallography Open Database", "space_group": "P2_1", "cell": {"a": 8.404, "b": 5.591, "c": 15.25, "beta": 101.84}, "sites": [["Ag", "2a", 0.081, 0, 0.116], ["C", "2a", 0.035, 0.1086, 0.7361], ["C", "2a", 0.0585, 0.4468, 0.6435], ["C", "2a", 0.0652, 0.2883, 0.1999], ["C", "2a", 0.1093, 0.93, 0.3936], ["C", "2a", 0.1318, 0.2863, 0.7086], ["C", "2a", 0.1326, 0.5881, 0.3015], ["C", "2a", 0.2049, 0.7504, 0.3682], ["C", "2a", 0.2284, 0.8655, 0.8544], ["C", "2a", 0.2622, 0.6167, 0.0702], ["C", "2a", 0.3161, 0.3936, 0.028], ["C", "2a", 0.3547, 0.2989, 0.2759], ["O", "2a", 0.1118, 0.6754, 0.0452], ["O", "2a", 0.3602, 0.733, 0.1251], ["N", "2a", 0.0701, 0.9207, 0.7976], ["N", "2a", 0.1881, 0.3901, 0.2619], ["H", "2a", 0.2169, 0.7314, 0.894], ["H", "2a", 0.2209, 0.3129, 0.9923], ["H", "2a", 0.269, 0.006, 0.8906], ["H", "2a", 0.3053, 0.8222, 0.8167], ["H", "2a", 0.3571, 0.1549, 0.2396], ["H", "2a", 0.3713, 0.2856, 0.0752], ["H", "2a", 0.391, 0.4379, 0.9892], ["H", "2a", 0.393, 0.2597, 0.3394], ["H", "2a", 0.4255, 0.4212, 0.2582], ["Cl", "2a", 0.1738, 0.666, 0.6082], ["Cl", "2a", 0.1957, 0.1378, 0.4738], ["Cl", "2a", 0.3365, 0.3048, 0.7563], ["Cl", "2a", 0.4077, 0.7261, 0.4192]]}}, "measured": ["Measured at 100 K: a = 8.404 Å, b = 5.591 Å, c = 15.250 Å and β = 101.84° (Wright et al., Dalton transactions, 2012; COD 7019058). The relaxed volume is 4.4% smaller. In the measured cell, the relaxed fractional coordinates put every atom but H within 0.14 Å of its measured place, and every H within 0.31 Å. A measured place of H is often rough, above all where it was found with X-rays, which hardly see H and put it too near the atom that it is bonded to."], "notes_on_the_results": {"notes": ["DFT reaches this structure both by itself and after a learned potential has taken the relaxation's first steps. No distortion of lower symmetry was looked for, except any that an order of spins or orbitals brings, so the crystal may be unstable against one.", "Through its 3 O, Ag shares corners with 2 Ag (Ag–O–Ag 128°). That count leaves out C, N and Cl.", "The strongest bonds, judged by their lengths, form separate AgC₁₁O₂N₂H₉Cl₄ groups, and the shortest contact between those is H–H at 2.16 Å. Between atoms other than H it is Ag–O at 2.71 Å.", "No moments survive from a start with parallel spins.", "The band gap is direct, at the zone-boundary point k = (0, 0, 0.5). Here k is in the reciprocal axes of the conventional cell."]}, "run_times": {"relaxation_and_ground_state": ["The learned potential PET-MAD, first guess at the structure, which DFT may not use (58 atoms): 40 s on 4 vCPUs (AMD EPYC).", "r²SCAN+rVV10 single point, 2 runs (58 atoms, spin-polarised): 24 s (12 k-points) and 28 s (18 k-points) on 16 vCPUs (Intel Xeon).", "r²SCAN+rVV10 relaxation, 3 runs (58 atoms): from 19 s (60 k-points, 2 steps) to 31 s (12 k-points, 9 steps) on 16 vCPUs, summing to 80 s.", "r²SCAN+rVV10 single point with band energies, 2 runs (58 atoms, 18 k-points): 19 s (bands at 42 k-points) and 58 s (bands at 18 k-points) on 16 vCPUs (AMD EPYC).", "Together these used 58 vCPU-minutes."]}}